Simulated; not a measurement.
{"formula": "Zr2NbZn", "space_group": "P4/mmm", "property": "orbital make-up of the electronic states", "method": {"name": "r²SCAN, with Löwdin's projections of the states", "program": "our DFT code", "known_error": "In our tests on 61 crystals, our DFT code and VASP agreed within 0.05 eV on a centre and 1 point on a share nine times in ten, but another choice of orbitals often changes a share by 10 to 60% of itself, and typically moves a centre by 0.1 eV, or by 0.3 for an early metal's d and 0.7 for a metal's p."}, "notes": ["Our DFT code projects the states on free atoms' orbitals, made orthogonal by Löwdin's method, and our own script averages over energy, so counts and shares are approximate.", "A shell's centre is the mean energy of the middle 80% of its filled states, over all its element's atoms, and its marks are the means around their 10% and 90% points. Its count includes its share of the bonds, so a formally empty shell has one too.", "In our tests against measurement (in arXiv:1505.05245 and arXiv:2007.11150), r²SCAN put the d states of Zn and Cd 1.6 to 3.2 eV too high.", "Energies are from the Fermi level, and states are counted down to −17 eV. A shell may have gaps between its marks, so its centre is a mean and needn't be a level. Weight in a distant band can pull a mark far out, and the centre too.", "Densities of states are of both spins, and are converged to about 5%, except beside narrow peaks and in dips. Those at the Fermi level are averaged over about 0.1 eV, so beside a steep edge they take in its tail.", "The rest of the states lies in shells that aren't named, such as most elements' outer s, or in no orbital, as between the atoms. Most metals' empty p shells aren't projected on, so their neighbours' counts and shares take in part of that weight."], "structure": {"cell": {"a": 3.464, "c": 6.461}, "sites": [["Zr", "2g", 0, 0, 0.2509], ["Nb", "1c", 0.5, 0.5, 0], ["Zn", "1d", 0.5, 0.5, 0.5]], "relaxed_in": "r²SCAN", "starting_structure": "a calculated one from the Alexandria database"}, "values": {"filled_shells": {"Zr 4d": {"electrons_per_atom": 3.3, "centre_eV": -1.41, "lower_mark_eV": -3.6, "upper_mark_eV": -0.3}, "Nb 4d": {"electrons_per_atom": 4.4, "centre_eV": -1.26, "lower_mark_eV": -2.7, "upper_mark_eV": -0.3}, "Zn 3d": {"electrons_per_atom": 9.9, "centre_eV": -7.15, "lower_mark_eV": -7.3, "upper_mark_eV": -7.0}}, "states_at_the_fermi_level_per_eV_per_atom": 1.07, "mean_states_per_eV_per_atom_in_ranges_from_the_fermi_level": {"−1.5 to 0 eV": 1.22, "−0.3 to 0 eV": 1.2, "0 to 0.3 eV": 0.97, "0 to 1.5 eV": 0.64}, "shares_at_the_fermi_level_percent": {"Zr 4d": 52, "Nb 4d": 29, "the rest": 19}, "states_at_the_fermi_level_per_eV_per_atom_of_its_element": {"Zr 4d": 1.1, "Nb 4d": 1.23, "Zn 3d": 0.02}}, "ground_state": {"method": "r²SCAN", "program": "our DFT code", "energy_above_hull_meV_per_atom": 55, "magnetic_order": "none"}, "notes_on_the_results": {"notes": ["Within 1.5 eV of the Fermi level the density of states, per eV and atom and averaged over about 0.1 eV, is highest (1.68) at −0.65 eV. It stays above half of that from −1.43 to +0.38 eV. Within 1.5 eV of the Fermi level it is lowest (0.29) at +1.05 eV."]}, "run_times": {"this_property": ["Our DFT code, r²SCAN single point with density of states (4 atoms, 600 k-points, 3,610-point k-mesh for the density of states): 19 s on 4 vCPUs (AMD EPYC)."]}}